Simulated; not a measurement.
{"formula": "MgMo3S4", "space_group": "P-1", "property": "electric field gradients and quadrupole couplings", "method": {"name": "r²SCAN", "program": "dft", "known_error": "In our tests on 74 crystals, 83 quadrupole couplings of various elements lay typically 10% from the measured ones, and within 25% four times in five, though small ones can be far off."}, "notes": ["The gradients are for atoms at rest. Vzz is the tensor's principal value of largest size. A coupling is the size of eQVzz/h, for the isotope's tabulated quadrupole moment Q (Stone, IAEA, INDC(NDS)-0833, 2021). A site's number counts its element's sites in the structure's order.", "The remaining notes are on the crystal's structure and ground state.", "The gap in r²SCAN is typically 20 to 30% too narrow, by our tests."], "caution": "Some of these results are doubtful; see the notes after them.", "values": {"sites": {"Mg": {"Vzz_1e21_V_per_m2": -1.93, "asymmetry": 0.67, "Vzz_axis": "towards a neighbouring S", "isotope": "25Mg", "quadrupole_coupling_size_MHz": 9.27, "highest_NQR_line_MHz": 2.59}, "Mo1": {"Vzz_1e21_V_per_m2": 3.53, "asymmetry": 0.45, "isotope": "95Mo", "quadrupole_coupling_size_MHz": 1.88, "highest_NQR_line_MHz": 0.542}, "Mo2": {"Vzz_1e21_V_per_m2": -2.98, "asymmetry": 0.68, "isotope": "95Mo", "quadrupole_coupling_size_MHz": 1.59, "highest_NQR_line_MHz": 0.443}, "Mo3": {"Vzz_1e21_V_per_m2": 5.29, "asymmetry": 0.66, "isotope": "95Mo", "quadrupole_coupling_size_MHz": 2.82, "highest_NQR_line_MHz": 0.788}, "S1": {"Vzz_1e21_V_per_m2": 3.88, "asymmetry": 0.38, "isotope": "33S", "quadrupole_coupling_size_MHz": 6.51, "highest_NQR_line_MHz": 3.33}, "S2": {"Vzz_1e21_V_per_m2": 4.48, "asymmetry": 0.69, "isotope": "33S", "quadrupole_coupling_size_MHz": 7.52, "highest_NQR_line_MHz": 4.05}, "S3": {"Vzz_1e21_V_per_m2": -3.09, "asymmetry": 0.89, "isotope": "33S", "quadrupole_coupling_size_MHz": 5.18, "highest_NQR_line_MHz": 2.92}, "S4": {"Vzz_1e21_V_per_m2": -3.05, "asymmetry": 0.59, "isotope": "33S", "quadrupole_coupling_size_MHz": 5.12, "highest_NQR_line_MHz": 2.71}}}, "structure": {"cell": {"a": 6.571, "b": 6.627, "c": 6.691, "alpha": 100.07, "beta": 90.94, "gamma": 98.09}, "sites": [["Mg", "2i", 0.0167, 0.209, 0.3973], ["Mo", "2i", 0.2306, 0.4043, 0.0438], ["Mo", "2i", 0.4164, 0.5313, 0.7359], ["Mo", "2i", 0.4589, 0.7718, 0.1039], ["S", "2i", 0.1441, 0.7061, 0.902], ["S", "2i", 0.2028, 0.1731, 0.7101], ["S", "2i", 0.2688, 0.6232, 0.3872], ["S", "2i", 0.364, 0.1384, 0.2106]], "relaxed_in": "r²SCAN", "starting_structure": "a calculated one from the Alexandria database"}, "ground_state": {"method": "r²SCAN", "program": "dft", "energy_above_hull_meV_per_atom": 0, "magnetic_order": "none"}, "notes_on_the_results": {"notes": ["Where the asymmetry is near 1, Vzz's sign and axis say little."]}, "run_times": {"this_property": ["r²SCAN single point with electric field gradients (16 atoms, 144 k-points): 12 s on 16 vCPUs (AMD EPYC)."]}}